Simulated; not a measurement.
{"formula": "LaRu4P12", "space_group": "Im-3", "property": "the elastic constants, and the bulk, shear and Young's moduli", "method": {"name": "small strains, starting from the crystal as relaxed in PBEsol", "program": "our DFT code", "run_in": "PBEsol", "as_run": ["Our DFT code strained the relaxed crystal, in PBEsol."], "in_general": "The cell is strained slightly along each independent direction, its atoms are relaxed, and the elastic constants are read from the stresses, in the ground state's own method and magnetic order. The moduli are Hill's means for a dense polycrystal at 0 K. They say how a perfect crystal gives at first, and nothing of when it yields or breaks. Our DFT code, VASP or ABINIT gives the forces and stresses, and our own scripts fit the constants to them. Outside our DFT code they also relax the atoms, and they correct VASP's stress for its cutoff."}, "notes": ["Our DFT code strained the relaxed crystal, in PBEsol."], "structure": {"cell": {"a": 8.029}, "sites": [["La", "2a", 0, 0, 0], ["Ru", "8c", 0.25, 0.25, 0.25], ["P", "24g", 0, 0.1451, 0.3576]], "relaxed_in": "PBEsol", "starting_structure": "a calculated one from the Materials Project"}, "values": {"bulk_modulus_in_GPa": 179, "shear_modulus_in_GPa": 105, "Young's_modulus_in_GPa": 264}, "notes_on_the_results": {"notes": ["Elastic constants in GPa (atoms relaxed under strains of about 2%): C₁₁ = 316, C₁₂ = 111, C₄₄ = 107.", "A polycrystal, by Hill's mean: bulk modulus 179 GPa, shear modulus 105 GPa, Young's modulus 264 GPa, Poisson's ratio 0.25."]}, "run_times": {"this_calculation": ["Our DFT code, PBEsol relaxation in a fixed cell for the elastic constants, 2 runs (17 atoms, 10×10×10 k-mesh): 2.6 min (4 steps) and 2.7 min (5 steps) on 16 vCPUs (Intel Xeon)."]}}